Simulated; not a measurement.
{"formula": "BaAuScS3", "space_group": "P2_1/m", "property": "lattice thermal conductivity", "of": {"temperature_K": 300}, "method": {"name": "harmonic phonons by finite displacements in r²SCAN", "program": "Our DFT code for the forces and phonopy 4.13 for the interpolation, with our own scripts for the force constants and sums", "known_error": "In our tests of r²SCAN, 11 of 136 crystals with a measured structure had an imaginary mode, and in 7 crystals whose lowest mode was at 20i to 73i cm⁻¹, VASP's lay within 9 cm⁻¹ of it."}, "notes": ["The values leave out spin–orbit coupling.", "The remaining notes are on the crystal's structure and ground state.", "The ground state's two gaps alone don't show whether spin–orbit coupling has inverted the bands."], "caution": "Some of these results are doubtful; see the notes after them.", "values": {"conductivity_W_per_m_K": null}, "structure": {"cell": {"a": 8.078, "b": 3.964, "c": 9.141, "beta": 107.84}, "sites": [["Ba", "2e", 0.2206, 0.25, 0.2515], ["Au", "2e", 0.1189, 0.25, 0.5879], ["Sc", "2e", 0.6764, 0.25, 0.1566], ["S", "2e", 0.1093, 0.25, 0.8617], ["S", "2e", 0.5473, 0.25, 0.863], ["S", "2e", 0.7112, 0.25, 0.4526]], "relaxed_in": "r²SCAN", "starting_structure": "a calculated one from the Open Quantum Materials Database"}, "ground_state": {"method": "r²SCAN", "program": "our DFT code", "energy_above_hull_meV_per_atom": 102, "magnetic_order": "none"}, "notes_on_the_results": {"notes": ["No conductivity was calculated, since the Boltzmann equation needs every phonon to be real.", "With so small a gap the electrons are smeared by 0.15 eV, as a metal's are, which can put some of them across it.", "There are imaginary modes at 4 of the 8 wavevectors that were calculated. The lowest calculated mode is 28i cm⁻¹ at Γ. It has 57% of its kinetic energy on Au, 19% on Ba and 18% on S, and moves the atoms mostly along b. So the crystal would distort at 0 K, unless zero-point motion prevents it. Heat can make such a structure stable, which harmonic phonons can't show.", "The remaining notes are on the crystal's structure and ground state.", "In r²SCAN, a gap as narrow as this crystal's is often half the real one, or less."]}, "run_times": {"this_property": ["Our DFT code, r²SCAN single point, 194 runs: from 12 s (12 atoms, 256 k-points) to 2.0 min (24 atoms, 256 k-points) on 16 vCPUs, summing to 3.0 h.", "phonopy, phonon spectrum and thermal properties from given force constants (12 atoms): 3 s on 4 vCPUs (AMD EPYC).", "phonopy, phonon density of states from given force constants (12 atoms): 2 s on 4 vCPUs (AMD EPYC).", "Together these used 48 vCPU-hours."]}}